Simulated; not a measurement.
{"formula": "C7H7CuINO2", "space_group": "P2_1/c", "property": "band gap", "method": {"name": "HSE06, without phonons or spin–orbit coupling, but for the values that name the coupling", "program": "dft", "known_error": "In our tests on 80 compounds of Cu or Ag, HSE06 missed the measured gap by 0.35 eV on average, and was usually too narrow."}, "notes": ["The change that spin–orbit coupling makes to the gap is from HSE06 made self-consistent with it.", "The remaining notes are on the crystal's structure and ground state.", "r²SCAN binds monovalent Cu in halides too weakly against divalent Cu and the metal, by 0.3 to 0.5 eV for each Cu atom in our tests against measurement. So it makes the real CuCl, CuBr and CuI unstable, and halides with less Cu too stable."], "structure": {"cell": {"a": 4.029, "b": 13.559, "c": 15.561, "beta": 88.7}, "sites": [["N", "4e", 0.0357, 0.1507, 0.3696], ["H", "4e", 0.0274, 0.7239, 0.015], ["H", "4e", 0.0472, 0.5061, 0.267], ["H", "4e", 0.225, 0.7269, 0.3235], ["H", "4e", 0.3576, 0.0437, 0.257], ["H", "4e", 0.1587, 0.0915, 0.1644], ["H", "4e", 0.3397, 0.5481, 0.4553], ["H", "4e", 0.4502, 0.6352, 0.7338], ["Cu", "4e", 0.1644, 0.0289, 0.432], ["C", "4e", 0.0137, 0.652, 0.2163], ["C", "4e", 0.0769, 0.7268, 0.0831], ["C", "4e", 0.1228, 0.0692, 0.2313], ["C", "4e", 0.1888, 0.7284, 0.2547], ["C", "4e", 0.25, 0.6947, 0.6176], ["C", "4e", 0.3118, 0.6949, 0.7053], ["C", "4e", 0.3662, 0.6115, 0.5641], ["O", "4e", 0.2566, 0.6101, 0.4853], ["O", "4e", 0.4485, 0.0478, 0.9067], ["I", "4e", 0.3343, 0.0919, 0.5907]], "relaxed_in": "r²SCAN+rVV10", "starting_structure": "a measured one from the Crystallography Open Database"}, "values": {"band_gap_eV": 1.97, "gap_type": "direct", "valence_top_at": "Γ", "conduction_bottom_at": "Γ", "least_direct_gap_eV": 1.97, "band_gap_with_spin_orbit_eV": 1.91, "least_direct_gap_with_spin_orbit_eV": 1.91}, "ground_state": {"method": "r²SCAN+rVV10", "program": "dft", "energy_above_hull_meV_per_atom": 176, "band_gap_eV": 1.04, "band_gap_with_spin_orbit_eV": 1.01, "magnetic_order": "none"}, "notes_on_the_results": {"notes": ["The remaining notes are on the crystal's structure and ground state.", "Its volume ends 6% smaller than in the measured structure from which it began. The calculation leaves out thermal and zero-point expansion."]}, "run_times": {"this_property": ["HSE06 single point with band energies (76 atoms, 10 k-points, bands at 6 k-points): 47 s on 32 vCPUs (AMD EPYC).", "HSE06 single point (76 atoms, 6 k-points): 19 s on 32 vCPUs (AMD EPYC).", "HSE06+SOC single point (76 atoms, 6 k-points): 1.9 min on 32 vCPUs (AMD EPYC).", "Together these used 98 vCPU-minutes."]}}